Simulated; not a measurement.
{"formula": "MgAs2Se4", "space_group": "R-3m", "property": "phonon spectrum", "method": {"name": "harmonic phonons by finite displacements in r²SCAN+rVV10", "program": "The DFT code for the forces and phonopy 4.13 for the interpolation, with our own scripts for the force constants and sums", "known_error": "In our tests of r²SCAN on insulators without moments, the highest optical frequency at Γ, without any longitudinal shift, was typically 1.3% from the measured one (91 crystals) and the entropy at 298 K 1.2% (62), with nine in ten within about 6 and 4%, but one soft polar mode was 30% too low."}, "notes": ["The force constants are from frozen waves at 4 distinct wavevectors, on a superlattice that is at least 7 Å across.", "The LO–TO splitting is from Born charges and ε∞ found by perturbation theory with r²SCAN.", "The optical frequencies at Γ are without the shift of the longitudinal modes.", "The sums over the modes are given whether or not the crystal survives to each temperature, and leave out anharmonicity and thermal expansion.", "An instability between the calculated wavevectors could be missed, as could a weak one to a uniform strain.", "The Debye temperature is that of a Debye spectrum with the same mean frequency, and can lie far from the usual one, which rests on the sound waves.", "The dispersion's lines are in the reciprocal axes of the conventional cell, and run from Γ up to the wave that doubles the primitive cell. A point with * is interpolated, which is least sure for the lowest branches, and can make a real mode imaginary. At ζ = 0 the longitudinal modes have their shift for that direction. On a superlattice under 10 Å across, a low mode with * can be off by half or more, as one was in our test of HfVGe. Here the interpolation may well make the lowest modes too soft.", "Wavevectors q are in the reciprocal axes of the conventional cell."], "caution": "Some of these results are doubtful; see the notes after them.", "structure": {"cell": {"a": 3.814, "c": 37.584}, "sites": [["Mg", "3a", 0, 0, 0], ["As", "6c", 0, 0, 0.4227], ["Se", "6c", 0, 0, 0.1267], ["Se", "6c", 0, 0, 0.2917]], "relaxed_in": "r²SCAN+rVV10", "starting_structure": "a calculated one from the Alexandria database"}, "values": {"has_imaginary_modes": false, "highest_frequency_cm-1": 310, "optical_frequencies_at_gamma_cm-1": [43, 43, 60, 60, 75, 81, 81, 131, 131, 135, 154, 154, 174, 218, 218, 229, 251, 286], "highest_longitudinal_frequency_at_gamma_cm-1": 310, "frequencies_at_zone_boundary_cm-1": {"q = (0, 0, 3/2)": [16, 16, 28, 41, 41, 67, 68, 68, 70, 70, 135, 135, 143, 152, 152, 174, 218, 218, 247, 251, 310], "q = (0, 1/2, 1)": [37, 69, 69, 70, 86, 91, 92, 114, 115, 117, 126, 134, 138, 140, 148, 168, 198, 213, 223, 226, 271], "q = (1/2, 0, 1/2)": [52, 61, 68, 71, 82, 93, 95, 112, 118, 119, 122, 131, 142, 142, 146, 168, 195, 214, 223, 226, 271]}, "dispersion_cm-1": {"(ζ, 0, 0)": {"ζ = 0": [0, 0, 0, 43, 43, 60, 75, 81, 81, 110, 131, 135, 154, 154, 174, 192, 218, 229, 250, 251, 286], "ζ = 3/8*": [45, 61, 63, 65, 92, 94, 100, 113, 115, 119, 133, 137, 142, 148, 157, 169, 198, 215, 220, 225, 269], "ζ = 3/4*": [49, 50, 57, 62, 81, 91, 102, 102, 116, 126, 129, 135, 142, 158, 174, 190, 213, 214, 216, 236, 265], "ζ = 9/8*": [25, 40, 52, 54, 67, 68, 73, 78, 111, 124, 135, 138, 146, 162, 165, 178, 217, 229, 237, 255, 274], "ζ = 3/2": [37, 69, 69, 70, 86, 91, 92, 114, 115, 117, 126, 134, 138, 140, 148, 168, 198, 213, 223, 226, 271]}, "(ζ, ζ, 0)": {"ζ = 0": [0, 0, 0, 43, 43, 60, 75, 81, 81, 110, 131, 135, 154, 154, 174, 192, 218, 229, 250, 251, 286], "ζ = 1/6*": [32, 55, 68, 70, 93, 98, 106, 110, 119, 122, 126, 129, 136, 156, 182, 188, 203, 210, 217, 233, 259], "ζ = 1/4*": [63, 66, 71, 78, 107, 108, 112, 114, 116, 118, 128, 130, 137, 145, 164, 169, 190, 190, 221, 232, 250], "ζ = 1/3*": [69, 71, 72, 88, 107, 107, 114, 124, 125, 126, 126, 134, 139, 143, 154, 154, 177, 180, 224, 237, 237], "ζ = 1/2": [37, 69, 69, 70, 86, 91, 92, 114, 115, 117, 126, 134, 138, 140, 148, 168, 198, 213, 223, 226, 271]}, "(0, 0, ζ)": {"ζ = 0": [0, 0, 0, 43, 43, 60, 60, 75, 81, 81, 131, 131, 141, 154, 154, 174, 218, 218, 247, 251, 310], "ζ = 3/8*": [6, 6, 10, 43, 43, 61, 61, 74, 80, 80, 131, 131, 142, 154, 154, 174, 218, 218, 247, 251, 310], "ζ = 3/4*": [11, 11, 18, 42, 42, 63, 63, 71, 77, 77, 133, 133, 142, 153, 153, 174, 218, 218, 247, 251, 310], "ζ = 9/8*": [15, 15, 25, 42, 42, 65, 65, 68, 73, 73, 134, 134, 143, 152, 152, 174, 218, 218, 247, 251, 310], "ζ = 3/2": [16, 16, 28, 41, 41, 67, 68, 68, 70, 70, 135, 135, 143, 152, 152, 174, 218, 218, 247, 251, 310]}}, "density_of_states": {"bin_width_cm-1": 20, "percent_of_modes": [0, 2, 6, 12, 9, 14, 17, 9, 6, 6, 7, 7, 3, 3, 0, 0]}, "mean_frequency_cm-1": 137, "mean_frequency_by_element_cm-1": {"Mg": 216, "As": 120, "Se": 127}, "debye_temperature_of_the_mean_frequency_K": 263, "widest_gap_cm-1": 0, "zero_point_energy_meV_per_atom": 25.5, "vibrational_free_energy_meV_per_atom": {"50 K": 25, "100 K": 19, "200 K": -4, "298 K": -39, "600 K": -189, "1000 K": -447}, "vibrational_entropy_J_per_K_mol_atoms": {"50 K": 5.2, "100 K": 14.8, "200 K": 29.2, "298 K": 38.5, "600 K": 55.5, "1000 K": 68.2}, "isochoric_heat_capacity_J_per_K_mol_atoms": {"50 K": 9.6, "100 K": 18.0, "200 K": 22.7, "298 K": 23.9, "600 K": 24.7, "1000 K": 24.8}, "isochoric_specific_heat_at_298_K_J_per_g_K": 0.341, "mean_on_site_force_constant_N_per_m": {"Mg": 70, "As": 82, "Se": 83}, "rms_displacement_along_one_axis_at_298_K_Å": null, "rms_displacement_along_one_axis_at_0_K_Å": null, "rms_displacement_by_axis_at_298_K_Å": null}, "ground_state": {"method": "r²SCAN+rVV10", "program": "dft", "energy_above_hull_meV_per_atom": 52, "magnetic_order": "none"}, "notes_on_the_results": {"notes": ["No mode is imaginary at the wavevectors that were calculated. Between them the interpolation dips to 10i cm⁻¹ in a few modes, which is probably its own error.", "The zone's boundary is listed only where a wave doubles the cell. The softest mode there has 54% of its kinetic energy on Se and 41% on As, and moves the atoms mostly perpendicular to c. As moves furthest.", "The spectrum has no gap wider than 6 cm⁻¹.", "The displacements are unsettled and may be far off, and the sums at 50 to 200 K are less sure than the rest, since they rest on the longest waves, which the interpolation makes too soft.", "The remaining notes are on the crystal's structure and ground state.", "At its size, the gap in r²SCAN+rVV10 is typically 20 to 40% too narrow, by our tests, and can be under half the real one."]}, "run_times": {"this_property": ["r²SCAN+rVV10 single point (7 atoms, 512 k-points): 17 s on 4 vCPUs (AMD EPYC).", "r²SCAN+rVV10 single point, 28 runs: from 18 s (7 atoms, 512 k-points) to 48 s (14 atoms, 256 k-points) on 16 vCPUs, summing to 15 min.", "r²SCAN DFPT permittivity and Born charges with their ground state (7 atoms, 128 k-points, 432-point k-mesh for the density and further k-points of its own for the field's response): 57 s on 16 vCPUs (AMD EPYC).", "phonopy, phonon spectrum and thermal properties from given force constants (7 atoms): 3 s on 4 vCPUs (AMD EPYC).", "phonopy, phonon density of states from given force constants (7 atoms): 4 s on 4 vCPUs (AMD EPYC).", "phonopy, phonon dispersion from given force constants (7 atoms): 2 s on 4 vCPUs (AMD EPYC).", "Together these used 4.3 vCPU-hours."]}}